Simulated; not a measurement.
{"formula": "AlSb", "space_group": "F-43m", "property": "point defect", "of": {"defect": "interstitial H"}, "method": {"name": "HSE06 supercell at one k-point, with the atoms relaxed from where r²SCAN+rVV10 left them after a search in PBEsol, and corrected for its size, with r²SCAN+rVV10's changes of energy in a larger supercell of 128 atoms", "program": "VASP 6.6.1, with our DFT code for the band gap and the permittivities, and pydefect 0.10.1 for the correction", "known_error": "Hydrogen's levels were 0.09 eV from measured ones on average in eight semiconductors; those tests had no larger supercell and no relaxation in the hybrid."}, "notes": ["Charges from +1 to −1 were calculated, in a supercell of 54 atoms whose images lie 13.1 Å apart. There, at one mean-value k-point, away from Γ, VASP relaxed eleven defect structures with PBEsol, and then, with r²SCAN+rVV10, the best at each charge that the defect held. A relaxation stops, often at its first step in the second functional, once it is predicted to gain under 4 meV more in the first or 8 meV in the second, and that gain is counted. One that runs out of steps may have up to 50 meV left. The size correction (after Kumagai and Oba) uses a static permittivity of 11.4.", "Only the nearest neighbours are listed, so longer bonds may be left out.", "The remaining notes are on the crystal's structure and ground state.", "The gap in r²SCAN+rVV10 is typically 20 to 30% too narrow, by our tests.", "With spin–orbit coupling a gap in r²SCAN+rVV10 is usually too narrow, so it needn't be nearer the real one than the gap without."], "structure": {"cell": {"a": 6.158}, "sites": [["Al", "4a", 0, 0, 0], ["Sb", "4c", 0.25, 0.25, 0.25]], "relaxed_in": "r²SCAN+rVV10", "starting_structure": "a measured one from the Crystallography Open Database"}, "values": {"host_band_gap_eV": 1.76, "stable_charges": [1, -1], "transition_levels": [{"charges": "+1/-1", "above_valence_band_eV": 0.75, "below_conduction_band_eV": 1.01}]}, "ground_state": {"method": "r²SCAN+rVV10", "program": "our DFT code", "energy_above_hull_meV_per_atom": 0, "magnetic_order": "none"}, "notes_on_the_results": {"notes": ["VASP then relaxed the perfect cell and three of the defect's structures in HSE06, on the same lattice but without dispersion forces. The perfect cell's atoms hardly moved. The valence-band top is the perfect cell's highest level, moved by r²SCAN's step from its k-point to the true top, and the gap of 1.8 eV is HSE06's by our DFT code. These values leave out spin–orbit coupling, which narrows the ground state's gap by 0.21 eV.", "With r²SCAN+rVV10, VASP also relaxed the states that are stable or nearly so in a larger supercell, of 128 atoms whose images lie 17.4 Å apart, and corrected them likewise. That changed their energies by +0.01 eV at +1, +0.01 eV at 0 and −0.01 eV at −1. HSE06 wasn't run in that cell, and its energies at those charges are given the same changes.", "As the Fermi level rises through the gap, the defect's charge goes from +1 to −1. (+1/−1) lies 0.75 eV above the valence-band top and 1.01 eV below the conduction-band bottom. It takes more than one electron at once (negative U), and there the charge 0 lies 0.45 eV higher.", "Counting from the valence-band top, the study from r²SCAN+rVV10's energies, in the same gap, has (+1/−1) at 0.60 eV.", "At a charge of +1, it has 1 Sb at 1.76 Å and 1 Al at 1.80 Å. At a charge of −1, it has 2 Al at 1.82 to 1.87 Å.", "The defect's own relaxation in HSE06 gained 0.01 eV at +1, 0.01 eV at 0 and 0.01 eV at −1.", "From H₂ gas at 1000 K and 1 bar, whatever else that would form, H⁺ costs 1.27 eV with the Fermi level at the valence-band top.", "The following capture's numbers are only for information, and aren't settled, since one of its two states isn't counted as stable. At a charge of 0 the defect can capture a hole from the valence-band top, which frees 1.19 eV. The atoms then move, by 3.6 amu^½ Å in mass-weighted distance, and give 0.35 eV to phonons, so the emission peaks at 0.85 eV. Of that relaxation, 0.03 eV is the correction for the cell's size, mostly for the ions' polarisation beyond it. The motion and its forces are only those within the cell. By the forces that set off that motion, the phonons' mean energy is 130 meV, and so the Huang–Rhys factor is 2.7. That makes the band 0.50 eV wide at half its height in the cold, and 0.50 eV at 300 K. The two states' parabolas cross 0.51 eV up, which is the classical barrier to capture without light. Any error in HSE06's gap passes into these energies. This capture is at the level (+1/0), 1.19 eV above the valence-band top and 0.57 eV below the conduction-band bottom. That isn't among the levels above, since the state at a charge of 0 misses being stable by 0.45 eV where it comes nearest. In that state, with one unpaired electron and 56% of the atoms' spin on one Sb, it has 1 Al at 1.65 Å and 1 Sb at 1.96 Å."]}, "run_times": {"this_property": ["Our DFT code, r²SCAN single point, 2 runs (2 atoms): 2 s (6×6×6 k-mesh) and 2 s (9×9×9 k-mesh) on 4 vCPUs (AMD EPYC).", "Our DFT code, r²SCAN single point with band energies, 3 runs (2 atoms): from 2 s (6×6×6 k-mesh, bands at 46 k-points) to 3 s (6×6×6 k-mesh, bands at 19 k-points) on 4 vCPUs (AMD EPYC), summing to 7 s.", "Our DFT code, HSE06 single point with band energies (2 atoms, 6×6×6 k-mesh, bands at 3 k-points): 6 s on 16 vCPUs (AMD EPYC).", "Our DFT code, r²SCAN DFPT Γ-point phonons, permittivity and Born charges with their ground state (2 atoms, 6×6×6 k-mesh, 11×11×11 k-mesh for the density and further k-points of its own for the field's response): 11 s on 4 vCPUs (AMD EPYC).", "pydefect, finite-size charge corrections, 17 runs: 2 to 4 s each on 4 vCPUs, summing to 39 s.", "Its runs, timed or not, include those on the perfect crystal, and the semilocal search for the defect's structures."]}}